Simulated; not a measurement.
{"formula": "RbTlZn2Cl8", "space_group": "P-1", "property": "relaxed structure and formation energy", "method": {"name": "r²SCAN+rVV10", "program": "dft"}, "notes": ["The values with spin–orbit coupling rest on a further run, with no atom moved. All the others leave it out.", "The hull is built from a list of measured and predicted phases of these elements, in the same method. Most of those were relaxed by a learned potential and then loosely by DFT, which in a few left the potential's cell as it was.", "Without spin–orbit coupling, which lowers free atoms of Tl, Pb, Bi and Po, the cohesive energy is too high.", "A label such as Cl1 counts that element's sites, in the structure's order.", "The formation energy is relative to bcc Rb, hcp Tl, hcp Zn and Cl₂ molecules.", "Our list of phases has no other structure of this formula, so none was compared.", "The gap of a halide in r²SCAN+rVV10 is typically 25 to 35% too narrow, by our tests."], "structure": {"cell": {"a": 5.868, "b": 7.132, "c": 8.888, "alpha": 83.82, "beta": 76.55, "gamma": 63.56}, "sites": [["Rb", "1a", 0, 0, 0], ["Tl", "1b", 0, 0, 0.5], ["Zn", "2i", 0.074, 0.499, 0.8083], ["Cl", "2i", 0.0645, 0.6821, 0.3047], ["Cl", "2i", 0.2825, 0.6855, 0.687], ["Cl", "2i", 0.2952, 0.306, 1.0019], ["Cl", "2i", 0.3847, 0.9903, 0.3346]], "relaxed_in": "r²SCAN+rVV10", "before_relaxation": {"source": "a calculated one from the Alexandria database", "space_group": "P-1", "cell": {"a": 6.715, "b": 7.305, "c": 9.184, "alpha": 84.61, "beta": 76.45, "gamma": 63.52}, "sites": [["Rb", "1a", 0, 0, 0], ["Tl", "1b", 0, 0, 0.5], ["Zn", "2i", 0.0546, 0.5007, 0.8136], ["Cl", "2i", 0.0636, 0.6872, 0.2931], ["Cl", "2i", 0.2334, 0.6867, 0.6922], ["Cl", "2i", 0.261, 0.3008, 0.9949], ["Cl", "2i", 0.3525, 0.9836, 0.3581]]}}, "values": {"formation_energy_eV_per_atom": -1.387, "energy_above_hull_meV_per_atom": 47, "cohesive_energy_eV_per_atom": 2.81, "band_gap_eV": 2.68, "gap_is_direct": false, "least_direct_gap_eV": 2.76, "density_g_per_cm3": 3.61, "volume_Å3_per_atom": 26.99, "magnetic_order": "none", "formation_energy_with_spin_orbit_eV_per_atom": -1.38, "band_gap_with_spin_orbit_eV": 2.69, "least_direct_gap_with_spin_orbit_eV": 2.77, "dimensions_of_bonding": 3, "is_polar": false, "nearest_neighbours_Å": {"Zn–Cl": 2.22, "Tl–Cl": 2.37, "Rb–Cl": 3.32}, "neighbours": {"Rb": "8 Cl at 3.32 to 3.72 Å [4 more Cl at 4.11 to 4.13 Å]", "Tl": "6 Cl (2 at 2.37, 2 at 2.78 and 2 at 2.84 Å, the nearest two 180° apart)", "Zn": "4 Cl at 2.22 to 2.37 Å [ZnCl₄, with angles of 90 to 126°]", "Cl1 and Cl2": "1 Zn at 2.22 to 2.23 Å, 1 Tl at 2.78 to 2.84 Å (Zn–Cl–Tl 113 to 154°) and 1 Rb at 3.32 to 3.38 Å", "Cl3": "2 Zn at 2.34 and 2.37 Å (90° apart) and 2 Rb at 3.34 and 3.72 Å", "Cl4": "1 Tl at 2.37 Å"}, "shortest_distances_of_other_pairs_Å": {"Zn–Zn": 3.32, "Rb–Zn": 3.93}, "lowest_mixture_of_other_formulas": [{"formula": "ZnCl2", "space_group": "P4_2/nmc", "share_of_atoms": 0.5, "formation_energy_eV_per_atom": -1.424, "structure_is_from": "the Materials Project"}, {"formula": "Rb3Tl2Cl9", "space_group": "R-3c", "share_of_atoms": 0.389, "formation_energy_eV_per_atom": -1.59, "structure_is_by_analogy": true}, {"formula": "TlCl3", "space_group": "C2/m", "share_of_atoms": 0.111, "formation_energy_eV_per_atom": -0.939, "structure_is_from": "the Materials Project"}], "energy_above_that_mixture_meV_per_atom": 47}, "notes_on_the_results": {"notes": ["DFT reaches this structure both by itself and after a learned potential has taken the relaxation's first steps. No distortion of lower symmetry was looked for, except any that an order of spins or orbitals brings, so the crystal may be unstable against one.", "Through its 6 Cl, Tl shares corners with 4 Zn. Through its 4 Cl, Zn shares an edge with 1 Zn, and corners with 2 Tl. That count leaves out Rb.", "The crystal's strongest bonds, judged by their lengths, formed layers before its relaxation, and now form a three-dimensional network. A bond that joins them, Rb–Cl, has shortened from 4.45 to 3.72 Å.", "No moments survive from a start with parallel spins.", "The band gap is indirect, from the zone-boundary point k = (0.5, 0, 0.5) to Γ. The least direct gap lies at Γ. Here k is in the reciprocal axes of the conventional cell."], "on_the_method": {"known_error": "On compounds with a large volume per atom in our tests, it missed measured formation enthalpies by 0.06 eV per atom and volumes by 1.7% on average. Its competing phases and elements may have used any of our builds. Put on one zero, their energies agreed within 0.13 meV per atom in nine of ten, but about one magnetic run in fifty ended in another state."}}, "run_times": {"relaxation_and_ground_state": ["The learned potential PET-MAD, first guess at the structure, which DFT may not use (12 atoms): 20 s on 4 vCPUs (AMD EPYC).", "r²SCAN+rVV10 single point, 2 runs (12 atoms, spin-polarised): 15 s (24 k-points) and 20 s (32 k-points) on 16 vCPUs (Intel Xeon).", "r²SCAN+rVV10 single point (12 atoms, 24 k-points): 13 s on 4 vCPUs (Intel Xeon).", "r²SCAN+rVV10 relaxation, 4 runs (12 atoms): from 7 s (24 k-points, 2 steps) to 15 s (32 k-points, 8 steps) on 16 vCPUs (Intel Xeon), summing to 43 s.", "r²SCAN+rVV10 single point with band energies, 2 runs (12 atoms, 32 k-points): 5 s (bands at 30 k-points) and 21 s (bands at 131 k-points) on 16 vCPUs.", "r²SCAN+rVV10+SOC single point with band energies (12 atoms, 24 k-points, bands at 13 k-points): 19 s on 16 vCPUs (Intel Xeon).", "Together these used 35 vCPU-minutes."]}}